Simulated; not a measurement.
{"formula": "CaTiW(PO4)3", "space_group": "Cc", "property": "electric field gradients and quadrupole couplings", "method": {"name": "r²SCAN+U (U = 1.4 eV on Ti and 3 eV on W)", "program": "dft", "known_error": "In our tests on 74 crystals, none a known magnet or with a U, 83 quadrupole couplings lay typically 10% from the measured ones, but small ones can be far off, and in four salts with nearly degenerate d orbitals Fe's Mössbauer splittings were mostly 1.6 to 3 times too large."}, "notes": ["The gradients are for atoms at rest. Vzz is the tensor's principal value of largest size. A coupling is the size of eQVzz/h, for the isotope's tabulated quadrupole moment Q (Stone, IAEA, INDC(NDS)-0833, 2021). A site's number counts its element's sites in the structure's order.", "Spin–orbit coupling is left out, which can move the gradients at and beside W. In our tests it moved some heavy elements' by next to nothing, and Bi's in Bi₂Se₃ by over half.", "We haven't compared a gradient at W with measurement, so the known error doesn't cover it.", "The gradients are those of the magnetic state, whose order, uneven filling of the orbitals or slight distortion can give a site a gradient or an asymmetry that the structure's symmetry forbids. Where it makes a site's atoms differ, the largest is given. An NQR line leaves out the hyperfine field of that order, which would split it.", "The remaining notes are on the crystal's structure and ground state.", "The gap in r²SCAN+U may be too narrow, but a U on Mo or W can also open a gap in a crystal that is really a metal.", "The magnetic orders were compared without spin–orbit coupling, which is strong on W, and can change which is lowest.", "r²SCAN+U can choose the wrong magnetic order, or give one to a crystal that really has none.", "A U can give moments to a compound with one d electron that really has none, as it does the metal SrVO₃, and VO₂, whose ions really pair.", "With a U, an order of the d orbitals can distort a crystal far more than it really does."], "caution": "Some of these results are doubtful; see the notes after them.", "structure": {"cell": {"a": 15.053, "b": 8.765, "c": 8.854, "beta": 124.63}, "sites": [["Ca", "4a", 0, 0.2485, 0], ["Ti", "4a", 0.1433, 0.2498, 0.4282], ["W", "4a", 0.3526, 0.2509, 0.0554], ["P", "4a", 0.1001, 0.3974, 0.7359], ["P", "4a", 0.2472, 0.0411, 0.2368], ["P", "4a", 0.3925, 0.3969, 0.7395], ["O", "4a", 0.0095, 0.3211, 0.7445], ["O", "4a", 0.09, 0.3532, 0.5621], ["O", "4a", 0.0896, 0.4291, 0.2385], ["O", "4a", 0.1665, 0.1447, 0.2403], ["O", "4a", 0.1863, 0.0536, 0.5635], ["O", "4a", 0.2057, 0.3424, 0.9113], ["O", "4a", 0.288, 0.3462, 0.5667], ["O", "4a", 0.3168, 0.0521, 0.9122], ["O", "4a", 0.3305, 0.1484, 0.2365], ["O", "4a", 0.4011, 0.3578, 0.9175], ["O", "4a", 0.4043, 0.4272, 0.2475], ["O", "4a", 0.4857, 0.3254, 0.7409]], "relaxed_in": "r²SCAN+U (U = 1.4 eV on Ti and 3 eV on W)", "starting_structure": "a calculated one from the Alexandria database"}, "values": {"sites": {"Ca": {"Vzz_1e21_V_per_m2": -4.48, "asymmetry": 0.07, "isotope": "43Ca", "quadrupole_coupling_size_MHz": 4.42, "highest_NQR_line_MHz": 0.947}, "Ti": {"Vzz_1e21_V_per_m2": -9.18, "asymmetry": 0.12, "Vzz_axis": "at 58° to its shortest bond (to O)", "isotope": "49Ti", "quadrupole_coupling_size_MHz": 54.8, "highest_NQR_line_MHz": 11.7}, "W": {"Vzz_1e21_V_per_m2": -26.0, "asymmetry": 0.79}, "P1": {"Vzz_1e21_V_per_m2": -1.94, "asymmetry": 0.66}, "P2": {"Vzz_1e21_V_per_m2": 1.86, "asymmetry": 0.74}, "P3": {"Vzz_1e21_V_per_m2": -1.71, "asymmetry": 0.8}, "O1": {"Vzz_1e21_V_per_m2": 9.91, "asymmetry": 0.47, "isotope": "17O", "quadrupole_coupling_size_MHz": 6.13, "highest_NQR_line_MHz": 1.77}, "O2": {"Vzz_1e21_V_per_m2": 9.22, "asymmetry": 0.04, "isotope": "17O", "quadrupole_coupling_size_MHz": 5.71, "highest_NQR_line_MHz": 1.71}, "O3": {"Vzz_1e21_V_per_m2": 9.15, "asymmetry": 0.29, "isotope": "17O", "quadrupole_coupling_size_MHz": 5.66, "highest_NQR_line_MHz": 1.67}, "O4": {"Vzz_1e21_V_per_m2": 9.13, "asymmetry": 0.29, "isotope": "17O", "quadrupole_coupling_size_MHz": 5.65, "highest_NQR_line_MHz": 1.67}, "O5": {"Vzz_1e21_V_per_m2": 9.23, "asymmetry": 0.02, "isotope": "17O", "quadrupole_coupling_size_MHz": 5.71, "highest_NQR_line_MHz": 1.71}, "O6": {"Vzz_1e21_V_per_m2": 10.9, "asymmetry": 0.26, "isotope": "17O", "quadrupole_coupling_size_MHz": 6.74, "highest_NQR_line_MHz": 2.0}, "O7": {"Vzz_1e21_V_per_m2": 9.23, "asymmetry": 0.04, "isotope": "17O", "quadrupole_coupling_size_MHz": 5.71, "highest_NQR_line_MHz": 1.71}, "O8": {"Vzz_1e21_V_per_m2": 11.0, "asymmetry": 0.2, "isotope": "17O", "quadrupole_coupling_size_MHz": 6.81, "highest_NQR_line_MHz": 2.03}, "O9": {"Vzz_1e21_V_per_m2": 9.73, "asymmetry": 0.29, "isotope": "17O", "quadrupole_coupling_size_MHz": 6.02, "highest_NQR_line_MHz": 1.78}, "O10": {"Vzz_1e21_V_per_m2": 10.5, "asymmetry": 0.15, "isotope": "17O", "quadrupole_coupling_size_MHz": 6.49, "highest_NQR_line_MHz": 1.94}, "O11": {"Vzz_1e21_V_per_m2": 9.99, "asymmetry": 0.54, "isotope": "17O", "quadrupole_coupling_size_MHz": 6.18, "highest_NQR_line_MHz": 1.77}, "O12": {"Vzz_1e21_V_per_m2": 9.1, "asymmetry": 0.32, "isotope": "17O", "quadrupole_coupling_size_MHz": 5.63, "highest_NQR_line_MHz": 1.66}}}, "ground_state": {"method": "r²SCAN+U", "program": "dft", "energy_above_hull_meV_per_atom": 14, "magnetic_order": "ferrimagnetic", "kind_of_order_is_decided_in_this_method": false}, "notes_on_the_results": {"notes": ["Among the atoms of Ti, Vzz lies along 2 different directions.", "Where the asymmetry is near 1, Vzz's sign and axis say little.", "The remaining notes are on the crystal's structure and ground state.", "The crystal's relaxation began in space group R3c with 36 atoms in the primitive cell, and didn't keep that symmetry.", "The lowest calculated mixture of competing phases rests on the fitted energy of W, with which that metal's compounds are usually off by 0.1 eV for each of its atoms, and seldom by over 0.3. Alloys and other metal-rich compounds of W are left out in r²SCAN+U, and one of them might lower the mixture.", "The magnetic order is undecided, since the lowest states are too close to rank with confidence.", "The gap depends on the order: in r²SCAN+U and on the same k-points, another state, with opposed spins and no net moment, has a gap that is 0.08 eV wider.", "The electrons with a U may settle in several states, and this is the lowest that a search found in this cell."]}, "run_times": {"this_property": ["r²SCAN+U single point with electric field gradients (36 atoms, 96 k-points, spin-polarised): 2.0 min on 16 vCPUs (AMD EPYC)."]}}